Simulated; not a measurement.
{"formula": "Ca4AuSn3", "space_group": "Pmm2", "property": "optical response and colour of a metal", "method": {"name": "r²SCAN", "program": "dft", "known_error": "In our tests on 21 metals, its reflectance near 633 nm missed the measured one by 4 percentage points in the median, but by 19 to 28 in copper, TiN and AuAl₂, and in an earlier test by 38 in VN."}, "notes": ["The spectrum is that of independent particles, without local fields or spin–orbit coupling. The free electrons' damping isn't calculated, but taken as 0.1 eV. The transitions between bands are smeared by 0.1 eV, and their lifetimes, which would smooth peaks and dips, are left out.", "A reflectance is a flat surface's at normal incidence, and the colour is that of its mirror reflection in daylight. They and ε are means over polarisations. The film is free-standing and has that mean ε, and the sunlight is AM1.5G. The sphere is far smaller than the wavelength, and a value for a range is a mean over photon energy. The dip is the lowest clear local minimum from 390 to 750 nm, and its place is only rough.", "The lowest plasmon is taken as the first energy at which ε₁ rises through zero with an ε₂ under 2, or under 5 if that zero is sharp. The strongest peak of energy loss can lie far higher. Over 8 eV ε₁ often grazes zero, so the plasmon can be many eV wide, and another zero could have counted. Its energy hasn't been tested against measurement."], "values": {"unscreened_plasma_energy_of_free_electrons_eV": 2.64, "least_unscreened_plasma_energy_over_polarisations_eV": 1.41, "polarisation_of_plasmon_and_onset": "along a", "lowest_plasmon_eV": 11.47, "interband_onset_eV": null, "reflectance_percent": {"450 nm": 38, "550 nm": 45, "633 nm": 45, "650 nm": 45}, "permittivity_at_633_nm": {"ε1": 3.5, "ε2": 13}, "dip_in_reflectance": {"wavelength_nm": 430, "reflectance_percent": 37}, "interband_ε2": {"0.5 eV": 24, "0.75 eV": 14, "1 eV": 20, "1.25 eV": 13, "1.5 eV": 14, "2 eV": 13, "3 eV": 9.8, "5 eV": 6.5}, "colour_CIELAB": {"L*": 72, "a*": -3, "b*": 6, "C*": 7}, "sunlight_absorbed_by_an_opaque_piece_percent": 54, "daylight_through_a_10_nm_film_percent": 32, "width_of_hyperbolic_range_eV": 0.0, "absorption_of_a_small_sphere_in_water_um2_per_um3": {"400 to 700 nm": 18, "700 to 1350 nm": 7.8}, "mean_interband_ε2_from_800_to_2500_nm": 16}, "structure": {"cell": {"a": 4.409, "b": 4.679, "c": 11.381}, "sites": [["Ca", "1a", 0, 0, 0], ["Ca", "1b", 0, 0.5, 0.4765], ["Ca", "1c", 0.5, 0, 0.7082], ["Ca", "1d", 0.5, 0.5, 0.2147], ["Au", "1a", 0, 0, 0.2697], ["Sn", "1b", 0, 0.5, 0.7656], ["Sn", "1c", 0.5, 0, 0.4226], ["Sn", "1d", 0.5, 0.5, 0.9305]], "relaxed_in": "r²SCAN", "starting_structure": "a calculated one from the Alexandria database"}, "ground_state": {"method": "r²SCAN", "program": "dft", "energy_above_hull_meV_per_atom": 52, "magnetic_order": "none"}, "notes_on_the_results": {"notes": ["The free electrons' plasma energy is 2.64 eV (3.5 along a, 2.5 along b and 1.4 along c). The plasmon is given for light polarised along a, where the crystal conducts best. That polarisation's ε₁ first rises through zero at 0.80 eV, but with an ε₂ of 20 that is too damped to count as a plasmon. The lowest zero that is sharp, or has little loss, is the plasmon at 11.47 eV.", "Up to 8 eV, the mean ε₂ of the transitions between bands has a local peak of 20 at 1.0 eV. For light polarised along a, the ε₂ of the transitions between bands is already over 1 at 0.3 eV, the lowest energy that is looked at, so no onset is given. A clear window, in which it stays under 1 just above the plasmon, is looked for only where the plasmon lies under 5 eV.", "At 633 nm, by axis, ε is −3.5 + 14i along a, 5.6 + 11i along b and 8.4 + 14i along c. Depending on the polarisation, it reflects 54% along a, 37% along b and 43% along c, a contrast of 16 points by the unrounded values.", "Between 0.5 and 5 eV, a small sphere of it in water absorbs with its most prominent peak at 1.20 eV, where its cross-section for each volume is 9.8 μm² per μm³ and ε is −0.01 + 5.3i for the polarisation that absorbs most. By 5 eV that cross-section has risen further, to 73. The sphere's plasmon needs ε₁ near −3.5 and a small ε₂.", "From 2.88 eV to 4.33 eV, ε₁ is negative for one polarisation and positive for another, and that is the widest of several such stretches. But to count as hyperbolic it has to be larger in size than ε₂ in both, and no such range is 0.05 eV wide. Within that stretch it comes nearest at 3.24 eV, where ε is −4.5 + 9.7i along a, 4.7 + 7.6i along b and 1.2 + 9.3i along c."]}, "run_times": {"this_property": ["r²SCAN single point with independent-particle optics (8 atoms, 252 k-points, 126-point k-mesh for the optics, 136 bands, k·p interpolation between the k-points): 2.0 min on 4 vCPUs (Intel Xeon)."]}}